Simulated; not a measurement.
{"formula": "LaY2MgCo", "space_group": "P4/mmm", "property": "magnetocrystalline anisotropy and orbital moments", "method": {"name": "r²SCAN with spin–orbit coupling, in the projected form, by second variation, summed by tetrahedra", "program": "dft", "known_error": "On 20 ferromagnetic metals in our tests, given their measured structures and orders, it had the measured easy direction for 16 and the anisotropy constant within a factor of two for 10, but another order can reverse its sign. r²SCAN has no unique form for spins that can tilt. On 60 random magnets with small cells, in the DFT code but with smearing, older PAW data and coarser k-meshes, the spin–orbit part in its multicollinear form, which we trust less, differed from the projected form's by a median of 21%, and had the other sign for 6. In the projected form, second variation came within 10% of self-consistent runs for 56 of the 58 of those that had both."}, "notes": ["The anisotropy is for 0 K, and includes the dipolar energy. We haven't tested the orbital moments against measurements.", "The remaining notes are on the crystal's structure and ground state.", "r²SCAN puts the magnetic metals Cr, Fe and Co too low in energy beside many of their compounds, so one that has been made can seem unstable, most of all where that element is among its competing phases."], "caution": "Some of these results are doubtful; see the notes after them.", "values": {"anisotropy_constant_MJ_per_m3": -0.076, "anisotropy_energy_meV_per_magnetic_atom": -0.07, "easy_plane_at_right_angles_to": "c", "direction_is_clear_of_the_k_point_error": true, "orbital_moments_μB": {"spins along c": {"Co": 0.01}, "spins along a": {"Co": 0.004}}}, "structure": {"cell": {"a": 5.344, "c": 5.165}, "sites": [["La", "1a", 0, 0, 0], ["Y", "2e", 0, 0.5, 0.5], ["Mg", "1c", 0.5, 0.5, 0], ["Co", "1b", 0, 0, 0.5]], "relaxed_in": "r²SCAN", "starting_structure": "a calculated one from the Alexandria database"}, "ground_state": {"method": "r²SCAN", "program": "dft", "energy_above_hull_meV_per_atom": 114, "magnetic_order": "ferromagnetic", "kind_of_order_is_decided_in_this_method": false}, "notes_on_the_results": {"notes": ["Spin–orbit coupling is added to the collinear state by second variation. In r²SCAN the spin moments within atomic spheres are Mg 0.08, Co 0.13 μB.", "The spins lie in the plane at right angles to c. Along c they cost 0.070 meV per magnetic atom more, so K = −0.076 MJ/m³, to within about 0.030 from the k-points and how they are summed.", "In meV per magnetic atom, the energy along a less that along c is made of −0.0159 from spin–orbit coupling in second variation with smearing, −0.0542 from removing the smearing and +0.0000 from the dipolar fields between the atoms (without a sample's shape). Half the change in each element's spin–orbit energy is La −0.0594, Y +0.0288, Mg −0.0010, Co +0.0005. That splits what two elements cause together equally between them, and would add up to the first part if second order were exact. Here the shares add up to −0.0312, which is far from it, so they are at best a rough guide to which element causes the anisotropy.", "Orbital moments are means over a site's atoms, projected on orthogonalised (Löwdin) atomic orbitals, in second variation, and positive where parallel to the atom's spin.", "The elements' parts nearly cancel, so second variation may be far off a self-consistent result.", "The dipolar part is summed over the spin density of the run without spin–orbit coupling. It leaves out each atom's field on itself, taking an atom to be all the points that lie nearest to it.", "In its projected form, r²SCAN sees the spin density only along the direction that is being tested, so a tilt of the spins away from that direction has no exchange field.", "By the DFT code's own check, second variation's spin–orbit part may be off even in sign, through terms of higher order in the coupling or too coarse a k-mesh.", "The finest k-mesh has 2,000 points. The directions' energies are summed on it by tetrahedra, which have no smearing but converge more slowly with the k-mesh. The density, the spin and orbital moments and the elements' shares have a Gaussian smearing of 0.1 eV. The PAW data and the cutoff, of 561 eV, are the defaults of the DFT code.", "The remaining notes are on the crystal's structure and ground state.", "The magnetic order is undecided, since the lowest states are too close to rank with confidence. DFT often gives a metal weak moments that the real one lacks, so this one's may not be real."]}, "run_times": {"this_property": ["r²SCAN single point (5 atoms, 250 k-points, spin-polarised): 18 s on 4 vCPUs (Intel Xeon).", "NumPy and SciPy, dipolar sum over the spin density: 2 s on 4 vCPUs (Intel Xeon).", "r²SCAN single point with force-theorem magnetic anisotropy, continued from the converged state (5 atoms, 250 k-points, 2,000-point k-mesh for the non-self-consistent bands, spin-polarised): 66 s on 4 vCPUs (Intel Xeon).", "Together these used 5.7 vCPU-minutes."]}}